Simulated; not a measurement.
{"formula": "RbCuPdS5", "space_group": "P2_1/m", "property": "refractive index and optical absorption", "method": {"name": "r²SCAN by independent particles, moved to HSE06's gap, without excitons, local fields, phonons or spin–orbit coupling", "program": "dft", "known_error": "In our tests on 54 crystals with direct gaps over 1.2 eV, it missed the refractive index measured below the gap by 3% on average, while Abbe numbers were about a quarter too high, and absorption near the edge was often only half the measured."}, "notes": ["The onsets share the error of HSE06's gap. In our tests on nine compounds of Pd, Pt or Ir without moments, none an oxide, fluoride or chloride, HSE06 missed the measured gap by 0.3 eV on average, either way.", "Coordinates of k are in the reciprocal axes of the conventional cell.", "The remaining notes are on the crystal's structure and ground state.", "r²SCAN puts Cu's and Ag's filled d levels too high, so such a compound's gap is typically 0.6 to 1.1 eV too narrow, and can close."], "values": {"refractive_index_at_long_wavelengths": 2.7, "electronic_permittivity": 7.28, "refractive_index_at_589_nm": 3.82, "refractive_index_at_589_nm_by_polarisation": {"at 13° from c": 3.23, "along b": 3.88, "at 24° from a": 4.33}, "birefringence_at_long_wavelengths": 0.158, "birefringence_at_589_nm": 1.103, "abbe_number": null, "onset_of_direct_absorption_at_1_per_μm_eV": 2.05, "onset_above_band_gap_eV": 0.03, "onset_of_direct_absorption_at_10_per_μm_eV": 2.1, "direct_absorption_at_589_nm_per_μm": 11, "efficiency_of_an_ideal_solar_cell_0.5_μm_thick_by_direct_absorption_percent": 21.3}, "structure": {"cell": {"a": 6.123, "b": 6.813, "c": 8.709, "beta": 101.57}, "sites": [["Rb", "2e", 0.2308, 0.25, 0.4442], ["Cu", "2e", 0.4155, 0.25, 0.8894], ["Pd", "2a", 0, 0, 0], ["S", "2e", 0.5638, 0.25, 0.1535], ["S", "2e", 0.7822, 0.25, 0.6194], ["S", "2e", 0.7815, 0.25, 0.8536], ["S", "4f", 0.2113, 0.5149, 0.8007]], "relaxed_in": "r²SCAN", "starting_structure": "a guess, made by putting other elements into another crystal's structure, and relaxing or resizing it with learned potentials"}, "ground_state": {"method": "r²SCAN", "program": "dft", "energy_above_hull_meV_per_atom": 0, "magnetic_order": "none"}, "notes_on_the_results": {"notes": ["Every transition is moved up by 0.72 eV, which makes the least direct gap 2.05 eV, as in HSE06. The band gap in HSE06 is 2.01 eV, and without phonons nothing is absorbed between the two.", "The transition across r²SCAN's least direct gap, at a point near k = (0.5, 0.42, 0), is weak: its Kane energy 2|p|²/m is 0.64 eV, as a mean over polarisations. The first transition at that point whose mean Kane energy is 1 eV or more lies 2.51 eV higher. But absorption is strong just above that gap, so the transition across the least direct gap doesn't describe the edge.", "The polarisations' onsets lie close together: their spread, from where one reaches 1 per μm to where all do, is 0.07 eV.", "Up to 9 eV, the mean ε₂, smoothed by 0.1 eV, has peaks of 8.8 at 2.4 eV, 6.0 at 3.6 eV, 4.8 at 4.9 eV and 5.5 at 7.1 eV.", "Light of 589 nm lies above the direct gap, so the index there is the real part of a complex one, which we haven't tested and which can change fast with the wavelength. The mean index doesn't rise from 656 nm to 486, where it is 3.26 and 2.88, so it has no Abbe number.", "Sunlight (AM1.5G) offers 14.3 mA/cm² above the band gap of 2.01 eV, of which a film 500 nm thick on a mirror, with no reflection at its front, absorbs 13.5. With only the radiative loss of a perfect absorber with that gap, a film's efficiency would be 21.3%."]}, "run_times": {"this_property": ["HSE06 single point with band energies (16 atoms, 40 k-points, bands at 9 k-points): 25 s on 16 vCPUs (AMD EPYC).", "r²SCAN single point with independent-particle optics (16 atoms, 48 k-points, 24-point k-mesh for the optics, 153 bands, k·p interpolation between the k-points): 71 s on 4 vCPUs (AMD EPYC).", "r²SCAN single point with independent-particle optics (16 atoms, 48 k-points, 1 k-point for the optics, 34 empty bands): 20 s on 4 vCPUs (AMD EPYC).", "Together these used 13 vCPU-minutes."]}}